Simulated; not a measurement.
{"formula": "LiAl(NH2)4", "space_group": "P2_1/c", "property": "point defect", "of": {"defect": "Li on Al's site"}, "method": {"name": "r²SCAN+rVV10 supercell at one k-point, searched from several starting structures in PBEsol, corrected for its size, and set against HSE06's band edges", "program": "VASP 6.6.1, with our DFT code for the band edges and the permittivity, and pydefect 0.10.1 for the correction"}, "notes": ["Charges from +2 to −2 were calculated, in a supercell of 112 atoms whose images lie 10.1 Å apart. There, at one mean-value k-point, away from Γ, VASP relaxed 18 defect structures with PBEsol, and then, with r²SCAN+rVV10, the best at each charge that the defect held. A relaxation stops, often at its first step in the second functional, once it is predicted to gain under 4 meV more in the first or 8 meV in the second, and that gain is counted. One that runs out of steps may have up to 50 meV left. The size correction (after Kumagai and Oba) uses a static permittivity of 3.7 to 4.4 by axis.", "This Li has no valence electron left to give once the defect's charge is −2, so at 0 the further holes are on the host's atoms. Only the nearest neighbours are listed, so longer bonds may be left out.", "The remaining notes are on the crystal's structure and ground state.", "The gap in r²SCAN+rVV10 is typically 20 to 30% too narrow, by our tests."], "caution": "Some of these results are doubtful; see the notes after them.", "values": {"stable_charges": null, "transition_levels": null, "formation_energy_with_fermi_level_at_valence_band_top_eV": null, "formation_energy_with_fermi_level_in_mid_gap_eV": null}, "structure": {"cell": {"a": 7.173, "b": 7.07, "c": 11.601, "beta": 126.99}, "sites": [["Li", "4e", 0.1507, 0.0384, 0.3772], ["Al", "4e", 0.3631, 0.7373, 0.3569], ["N", "4e", 0.2063, 0.5404, 0.2252], ["N", "4e", 0.2578, 0.7409, 0.969], ["N", "4e", 0.2618, 0.5381, 0.75], ["N", "4e", 0.3113, 0.2382, 0.017], ["H", "4e", 0.1023, 0.6953, 0.4274], ["H", "4e", 0.1421, 0.5592, 0.6422], ["H", "4e", 0.2088, 0.5474, 0.1385], ["H", "4e", 0.2368, 0.2498, 0.5686], ["H", "4e", 0.2461, 0.115, 0.9605], ["H", "4e", 0.2525, 0.0942, 0.7633], ["H", "4e", 0.3657, 0.7203, 0.5742], ["H", "4e", 0.3913, 0.038, 0.2605]], "relaxed_in": "r²SCAN+rVV10", "starting_structure": "a calculated one from the Open Quantum Materials Database"}, "ground_state": {"method": "r²SCAN+rVV10", "program": "our DFT code", "energy_above_hull_meV_per_atom": 0, "magnetic_order": "none"}, "notes_on_the_results": {"notes": ["The band edges are HSE06's, by our DFT code, 5.0 eV apart. Aligned by the mean electrostatic potential, HSE06's valence-band top lies 0.69 eV below r²SCAN+rVV10's, and its conduction-band bottom 0.38 eV above r²SCAN+rVV10's, whose gap is 3.94 eV with the supercell's settings. Unless it is said below, a deep level stays put while those edges move, so its depth changes by that edge's shift.", "The defect's levels aren't settled, since at a charge of +2 the whole cell rearranged. Started from the same rearrangement, the perfect supercell gains nothing that matters in PBEsol, so the rearrangement is the defect's own, and reaches too far for this cell.", "The study goes on without counting those runs of the defect, so none of the numbers below is settled. That leaves no calculated state at a charge of +2, though one there may be stable. It may lie far lower, so any formation energy below may be far too high, and any charge beyond those that were calculated is a guess. As the Fermi level rises through the gap, the defect's charge goes from +1 to 0, then −2. (+1/0) lies 1.25 eV above the valence-band top and 3.75 eV below the conduction-band bottom. (0/−2) lies 3.47 eV above the valence-band top and 1.54 eV below the conduction-band bottom. It takes more than one electron at once, but there the charge −1 lies 0.04 eV higher, so near that a negative U isn't shown.", "At a charge of −2, it has 4 N at 2.10 to 2.23 Å, 7 H at 2.31 to 2.52 Å and 1 Li at 2.52 Å, where Al had 4 N at 1.87 Å, 6 H at 2.44 to 2.47 Å and 1 Li at 2.71 Å. At a charge of 0, it has 3 N at 1.92 to 1.98 Å and 1 Li at 2.31 Å, where Al had 4 N at 1.87 Å (of which 1 N is now 2.41 Å away), and lies 0.6 Å off the site, and one N atom has moved 1.9 Å off its site, and two N have formed a bond of 1.48 Å. At a charge of +1, with one unpaired electron and 84% of the atoms' spin on two N, it has 4 N at 1.91 to 2.16 Å, where Al had 4 N at 1.87 Å, and lies 0.8 Å off the site, and one N atom has moved 2.0 Å off its site, and two N have formed a bond of 1.48 Å.", "Formation energy, not settled: 3.63 eV with the Fermi level in mid-gap (2.38 eV at the valence-band top and 0.55 eV at the conduction-band bottom), with chemical potentials, counted from the elements at 0 K, of −1.01 eV for Li and −2.33 eV for Al, in equilibrium with N₂ gas at 1000 K and 1 bar, solid AlN from the Materials Project and solid LiNH₂ from the Materials Project. By these energies the crystal can't form from H₂ and N₂ at 1000 K and 1 bar (−0.71 eV for H and −1.03 eV for N), so the growth that needs the least of those gases is taken, whether or not it is the best.", "At a charge of −2 the defect can capture a hole from the valence-band top, which frees 3.42 eV. Its luminescence isn't settled, since its levels aren't, so these numbers are only for information. The atoms then move, by 2.6 amu^½ Å in mass-weighted distance, and give 0.62 eV to phonons, so the emission peaks at 2.81 eV. Of that relaxation, 0.28 eV is the correction for the cell's size, mostly for the ions' polarisation beyond it. The motion and its forces are only those within the cell. By the forces that set off that motion, the phonons' mean energy is 72 meV, and so the Huang–Rhys factor is 8.5. That makes the band 0.50 eV wide at half its height in the cold, and 0.53 eV at 300 K. The two states' parabolas cross 3.2 eV up, which is the classical barrier to capture without light. Any error in HSE06's gap passes into these energies. This capture is at the level (−1/−2), 3.42 eV above the valence-band top and 1.58 eV below the conduction-band bottom. That isn't among the levels above, since the state at a charge of −1 misses being stable by 0.04 eV where it comes nearest. In that state, with one unpaired electron and 88% of the atoms' spin on two N, it has 4 N at 2.02 to 2.09 Å, 4 H at 2.33 to 2.44 Å and 1 Li at 2.39 Å, where Al had 4 N at 1.87 Å and 4 H at 2.46 to 2.51 Å, and lies 0.4 Å off the site.", "At a charge of +2 at least one starting structure didn't settle, or rearranged the whole cell, and is left out.", "These further numbers aren't settled. A state at a charge of +2 isn't counted, since the whole cell rearranged. If it is counted, then by r²SCAN+rVV10's own states, at +2, +1, 0, −1 and −2, (+2/0) lies 1.77 eV above the valence-band top.", "The remaining notes are on the crystal's structure and ground state.", "Learned potentials relaxed some other structures of this formula and put them higher, and DFT didn't calculate them, so one may still be lower."], "on_the_method": {"known_error": "This sort of defect wasn't checked systematically, but donors' levels deeper than 0.1 eV were 0.4 eV from measured ones on average, and anion vacancies' 0.6 eV; formation energies were 0.5 eV off for Schottky and Frenkel pairs, nearly all in halides, and a like calculation of neutral oxygen vacancies was 0.8 eV off."}}, "run_times": {"this_property": ["Our DFT code, r²SCAN single point, 2 runs (56 atoms): 7 s (96 k-points) and 12 s (24 k-points) on 16 vCPUs.", "Our DFT code, r²SCAN single point with band energies, 3 runs (56 atoms): from 5 s (24 k-points, bands at 5 k-points) to 14 s (48 k-points, bands at 4 k-points) on 16 vCPUs, summing to 28 s.", "Our DFT code, HSE06 single point (56 atoms, 12 k-points): 1.9 min on 16 vCPUs (Intel Xeon).", "Our DFT code, r²SCAN DFPT Γ-point phonons, permittivity and Born charges with their ground state (56 atoms, 24 k-points, further k-points of its own for the field's response): 1.9 min on 16 vCPUs (Intel Xeon).", "pydefect, finite-size charge corrections, 21 runs: 2 to 4 s each on 4 vCPUs (AMD EPYC), summing to 52 s.", "Its runs, timed or not, include those on the perfect crystal, and any on an element, but not those behind its hull of competing phases."]}}